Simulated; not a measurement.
{"formula": "C8H14O12Sr2", "space_group": "P2_1/c", "property": "relaxed structure and formation energy", "method": {"name": "r²SCAN+rVV10", "program": "dft", "known_error": "On molecular and organic crystals with hydrogen in our tests, none with a Hubbard U, it put 14 formation energies 0.1 eV per atom below their measured enthalpies, and made volumes 5% too small, on average. Its competing phases and elements may have used any of our builds. Put on one zero, their energies agreed within 0.13 meV per atom in nine of ten, but about one magnetic run in fifty ended in another state."}, "notes": ["The hull is built from a list of measured and predicted phases of these elements, in the same method. Most of those were relaxed by a learned potential and then loosely by DFT, which in a few left the potential's cell as it was.", "The formation energy leaves out zero-point energy, which matters with so much hydrogen.", "An organic compound can lie far above the hull and still keep, since its bonds change only over high barriers.", "The groups are judged by their atoms' distances, and leave out bonds to metals.", "A label such as H1 counts that element's sites, in the structure's order.", "Our list of phases has no other structure of this formula, so none was compared.", "The gap in r²SCAN+rVV10 is typically 20 to 30% too narrow, by our tests."], "structure": {"cell": {"a": 8.65, "b": 7.818, "c": 12.56, "beta": 127.55}, "sites": [["Sr", "4e", 0.1131, 0.0436, 0.3925], ["H", "4e", 0.0179, 0.573, 0.6196], ["H", "4e", 0.302, 0.6285, 0.609], ["H", "4e", 0.2901, 0.673, 0.3041], ["H", "4e", 0.3349, 0.0933, 0.1156], ["H", "4e", 0.3234, 0.5457, 0.2232], ["H", "4e", 0.3438, 0.1206, 0.8908], ["H", "4e", 0.4785, 0.2355, 0.5005], ["C", "4e", 0.0251, 0.1967, 0.0991], ["C", "4e", 0.0628, 0.016, 0.076], ["C", "4e", 0.2807, 0.5086, 0.6444], ["C", "4e", 0.4096, 0.5274, 0.7963], ["O", "4e", 0.015, 0.7208, 0.3208], ["O", "4e", 0.0305, 0.1835, 0.5342], ["O", "4e", 0.265, 0.5559, 0.2706], ["O", "4e", 0.3367, 0.5959, 0.848], ["O", "4e", 0.3481, 0.2161, 0.9427], ["O", "4e", 0.4145, 0.5179, 0.137]], "relaxed_in": "r²SCAN+rVV10", "before_relaxation": {"source": "a measured one from the Crystallography Open Database", "space_group": "P2_1/c", "cell": {"a": 8.709, "b": 7.967, "c": 12.677, "beta": 127.74}, "sites": [["Sr", "4e", 0.1156, 0.0431, 0.3947], ["H", "4e", 0.0242, 0.5597, 0.6156], ["H", "4e", 0.2968, 0.6013, 0.6075], ["H", "4e", 0.3014, 0.6483, 0.3122], ["H", "4e", 0.3242, 0.092, 0.1243], ["H", "4e", 0.3294, 0.5434, 0.2437], ["H", "4e", 0.3331, 0.1377, 0.8911], ["H", "4e", 0.452, 0.2227, 0.4896], ["C", "4e", 0.0224, 0.1966, 0.0963], ["C", "4e", 0.0621, 0.0185, 0.0755], ["C", "4e", 0.2802, 0.5043, 0.6447], ["C", "4e", 0.4077, 0.5252, 0.7949], ["O", "4e", 0.0132, 0.7208, 0.3224], ["O", "4e", 0.0244, 0.1862, 0.5311], ["O", "4e", 0.2607, 0.5561, 0.2699], ["O", "4e", 0.3338, 0.587, 0.846], ["O", "4e", 0.3504, 0.2167, 0.9464], ["O", "4e", 0.4164, 0.5137, 0.1392]]}}, "values": {"formation_energy_eV_per_atom": -1.179, "energy_above_hull_meV_per_atom": 71, "cohesive_energy_eV_per_atom": 4.86, "band_gap_eV": 5.29, "gap_is_direct": false, "least_direct_gap_eV": 5.31, "density_g_per_cm3": 2.35, "volume_Å3_per_atom": 9.35, "magnetic_order": "none", "covalent_groups_of_non_metals_per_formula_unit": {"C8H6O8": 1, "H2O": 4}, "dimensions_of_bonding": 3, "is_polar": false, "nearest_neighbours_Å": {"H–O": 0.97, "H–C": 1.09, "C–O": 1.26, "Sr–O": 2.53}, "neighbours": {"Sr": "8 O at 2.53 to 2.64 Å", "H1, H2 and H4": "1 C at 1.09 to 1.10 Å", "H3, H6 and H7": "1 O at 0.97 to 0.98 Å, facing 1 O at 1.84 to 1.91 Å (O–H···O 148 to 172°)", "H5": "1 O at 0.99 Å, facing 1 O at 1.70 Å (O–H···O 177°)", "C1 and C4": "2 O at 1.26 to 1.27 Å (123 to 124° apart) and 1 C at 1.52 Å", "C2": "1 H at 1.09 Å and 3 C (1 at 1.52, 1 at 1.53 and 1 at 1.54 Å)", "C3": "2 H at 1.09 and 1.10 Å (106° apart) and 2 C at 1.52 and 1.53 Å (C–C–C 115°)", "O1 and O2": "1 C at 1.26 Å and 2 Sr at 2.53 to 2.64 Å", "O3 and O5": "2 H at 0.97 to 0.99 Å (106 to 110° apart) and 1 Sr at 2.55 to 2.60 Å", "O4 and O6": "1 C at 1.26 to 1.27 Å and 1 Sr at 2.56 to 2.59 Å"}, "lowest_mixture_of_other_formulas": [{"formula": "Sr(OH)2·8H2O", "space_group": "P4/ncc", "share_of_atoms": 0.403, "formation_energy_eV_per_atom": -1.251, "structure_is_from": "the Materials Project"}, {"formula": "H2O", "space_group": "R-3", "share_of_atoms": 0.208, "formation_energy_eV_per_atom": -1.067, "structure_is_from": "the Materials Project"}, {"formula": "SrCO3", "space_group": "Pnma", "share_of_atoms": 0.208, "formation_energy_eV_per_atom": -2.512, "structure_is_from": "the Materials Project"}, {"formula": "C", "share_of_atoms": 0.181}], "energy_above_that_mixture_meV_per_atom": 71}, "measured": ["Measured at an unlisted temperature: a = 8.709 Å, b = 7.967 Å, c = 12.677 Å and β = 127.74° (Cheng et al., Acta Crystallographica E, 2011; COD 2232846). The relaxed volume is 3.2% smaller. In the measured cell, the relaxed fractional coordinates put every atom but H within 0.08 Å of its measured place, and every H within 0.24 Å. A measured place of H is often rough, above all where it was found with X-rays, which hardly see H and put it too near the atom that it is bonded to."], "notes_on_the_results": {"notes": ["DFT reaches this structure both by itself and after a learned potential has taken the relaxation's first steps. No distortion of lower symmetry was looked for, except any that an order of spins or orbitals brings, so the crystal may be unstable against one.", "Through its 8 O, Sr shares an edge with 1 Sr, and corners with 2 Sr. That count leaves out C.", "The formation energy is relative to fcc Sr (ferromagnetic in r²SCAN+rVV10, unlike the real metal; the moments lower that metal by about 8 meV per Sr atom), H₂ molecules, graphite and O₂ molecules.", "No moments survive from a start with parallel spins.", "The band gap is indirect, from the zone-boundary point k = (0, 0.5, 0.5) to the zone-boundary point k = (0.5, 0, 0). The least direct gap lies at the zone-boundary point k = (0.5, 0, 0). Here k is in the reciprocal axes of the conventional cell."]}, "run_times": {"relaxation_and_ground_state": ["The learned potential PET-MAD, first guess at the structure, which DFT may not use (72 atoms): 52 s on 4 vCPUs (AMD EPYC).", "r²SCAN+rVV10 single point, 3 runs (72 atoms): from 17 s (18 k-points, spin-polarised) to 22 s (60 k-points) on 16 vCPUs (AMD EPYC), summing to 58 s.", "r²SCAN+rVV10 relaxation, 2 runs (72 atoms, 8 steps): 20 s (12 k-points) and 27 s (18 k-points) on 16 vCPUs (AMD EPYC).", "r²SCAN+rVV10 single point with band energies, 3 runs (72 atoms, 18 k-points): from 14 s (bands at 10 k-points) to 28 s (bands at 46 k-points) on 16 vCPUs (AMD EPYC), summing to 64 s.", "Together these used 49 vCPU-minutes."]}}